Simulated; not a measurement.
{"formula": "K3(B12H12)Br", "space_group": "R-3m", "property": "Seebeck coefficient against doping and temperature", "of": {"carriers": "electrons"}, "method": {"name": "Boltzmann equation at a constant relaxation time, on r²SCAN's bands with spin–orbit coupling", "program": "The DFT code and BoltzTraP2 26.3.1", "known_error": "In our only tests with gaps over 1 eV in r²SCAN, on three oxides and TiCoSb, whose gaps reach 2.2 eV, it fell short of all 14 measured coefficients, typically by a third."}, "notes": ["BoltzTraP2 interpolated the bands from 76 k-points that symmetry leaves distinct, and misses further points near the edges by about 1 meV.", "Each mass is that of one parabolic band with as many electrons and the same conductivity or Seebeck coefficient.", "The values without an axis are for grains of all orientations side by side.", "While one sign of carrier conducts, the coefficient depends on how the relaxation time changes with energy, and not on its length. The second set of values has scattering in proportion to the density of states, which in doped crystals missed measurements by more, nearly always falling short, and sometimes had the wrong sign.", "Doping only moves the Fermi level in the static crystal's bands, which is crude at 10²¹ per cm³. Phonon drag and polarons are left out, and whether the crystal can be so doped or so heated isn't calculated.", "The remaining notes are on the crystal's structure and ground state.", "The gap in r²SCAN is typically 20 to 30% too narrow, by our tests."], "caution": "Some of these results are doubtful; see the notes after them.", "structure": {"cell": {"a": 9.975, "c": 11.077}, "sites": [["K", "9d", 0.5, 0, 0.5], ["B", "18h", 0.0591, 0.9409, 0.379], ["B", "18h", 0.0959, 0.9041, 0.5289], ["H", "18h", 0.1006, 0.8994, 0.293], ["H", "18h", 0.1638, 0.8362, 0.5513], ["Br", "3a", 0, 0, 0]], "relaxed_in": "r²SCAN", "starting_structure": "a calculated one from the Materials Project"}, "values": {"net_doping_per_cm3": [1e+18, 1e+19, 1e+20, 1e+21], "seebeck_coefficient_microvolt_per_K": {"300 K": [-389, -200, -62, null], "600 K": [-479, -284, -114, null], "900 K": [-535, -339, -159, null]}, "seebeck_coefficient_with_scattering_by_density_of_states_microvolt_per_K": {"300 K": [-339, -157, -38, null], "600 K": [-429, -236, -75, null], "900 K": [-480, -284, -106, null]}, "seebeck_coefficient_by_axis_microvolt_per_K": {"a": {"300 K": [-389, -200, -62, null], "600 K": [-480, -285, -115, null], "900 K": [-536, -340, -160, null]}, "c": {"300 K": [-388, -198, -60, null], "600 K": [-477, -282, -112, null], "900 K": [-533, -336, -157, null]}}, "conductivity_over_relaxation_time_1e18_per_ohm_m_s": {"300 K": [0.062, 0.62, 5.9, null], "600 K": [0.06, 0.6, 5.8, null], "900 K": [0.058, 0.58, 5.6, null]}, "conductivity_over_relaxation_time_by_axis_1e18_per_ohm_m_s": {"a": {"300 K": [0.065, 0.65, 6.2, null], "600 K": [0.064, 0.63, 6.1, null], "900 K": [0.061, 0.61, 5.9, null]}, "c": {"300 K": [0.057, 0.56, 5.2, null], "600 K": [0.054, 0.54, 5.1, null], "900 K": [0.052, 0.51, 4.9, null]}}, "fermi_level_above_the_conduction_band_bottom_eV": {"300 K": [-0.05, 0.02, 0.17, null], "600 K": [-0.16, -0.03, 0.15, null], "900 K": [-0.29, -0.1, 0.13, null]}, "conductivity_mass_in_electron_masses": {"300 K": [0.45, 0.45, 0.48, null], "600 K": [0.47, 0.47, 0.49, null], "900 K": [0.48, 0.49, 0.51, null]}, "seebeck_mass_in_electron_masses": {"300 K": [0.44, 0.44, 0.45, null], "600 K": [0.45, 0.45, 0.46, null], "900 K": [0.46, 0.46, 0.48, null]}, "highest_power_factor_over_relaxation_time_1e10_W_per_m_K2_s": {"300 K": 2.8, "600 K": 9.4, "900 K": 18}, "doping_at_that_power_factor_per_cm3": {"300 K": 3e+19, "600 K": 7e+20, "900 K": 7e+20}, "seebeck_coefficient_at_that_power_factor_microvolt_per_K": {"300 K": -129, "600 K": -56, "900 K": -76}, "with_a_coefficient_of_at_least_100_microvolt_per_K": {"highest_power_factor_over_relaxation_time_1e10_W_per_m_K2_s": {"600 K": 7.6, "900 K": 16}, "doping_at_that_power_factor_per_cm3": {"600 K": 7e+19, "900 K": 3e+20}, "seebeck_coefficient_at_that_power_factor_microvolt_per_K": {"600 K": -136, "900 K": -100}}, "gap_of_these_bands_eV": 5.41}, "ground_state": {"method": "r²SCAN", "program": "dft", "energy_above_hull_meV_per_atom": 4, "magnetic_order": "none"}, "notes_on_the_results": {"notes": ["The bands have a gap of 5.41 eV, against a gap of 5.50 eV without spin–orbit coupling.", "Within 0.3 eV of their bottom, the conduction bands have minima at Γ (one valley).", "A null Seebeck coefficient at one doping is where the Fermi level would lie over 0.5 eV beyond the gap, which wasn't calculated.", "The highest power factor is sought among the dopings of 10¹⁷ to 10²¹ per cm³ that give the coefficient the carriers' own sign, and leave the Fermi level within 0.5 eV of the gap. At 600 and 900 K it is still rising at one of those limits. At 600 and 900 K its coefficient is under 100 μV/K in size, so the carriers' own conduction of heat would leave a poor thermoelectric."]}, "run_times": {"this_property": ["r²SCAN+SOC single point with band energies, 3 runs (28 atoms, 32 k-points): from 12 s (bands at 22 k-points) to 30 s (bands at 23 k-points) on 16 vCPUs, summing to 65 s.", "BoltzTraP2, band interpolation and Boltzmann transport (28 atoms, 15 bands, 76 irreducible k-points): 5 s on 4 vCPUs (Intel Xeon).", "BoltzTraP2, band interpolation and search for valleys (28 atoms, 15 bands, 76 irreducible k-points): 2 s on 4 vCPUs (Intel Xeon).", "Together these used 18 vCPU-minutes."]}}